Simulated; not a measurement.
{"formula": "Cd2TeSe", "space_group": "P3m1", "property": "Seebeck coefficient against doping and temperature", "of": {"carriers": "holes"}, "method": {"name": "Boltzmann equation at a constant relaxation time, on HSE06's bands with spin–orbit coupling, as our own script fitted them to its levels and r²SCAN's", "program": "The DFT code and BoltzTraP2 26.3.1", "known_error": "In our tests on 16 doped crystals with gaps under 1 eV in r²SCAN, it missed 66 measured coefficients by 20 μV/K in the median, and nine in ten by under 70."}, "notes": ["BoltzTraP2 interpolated the bands from 90 k-points that symmetry leaves distinct, and misses further points near the edges by about 1 meV.", "Each mass is that of one parabolic band with as many holes and the same conductivity or Seebeck coefficient. Those are of the holes alone, and count the undoped crystal's own among them.", "The values without an axis are for grains of all orientations side by side.", "While one sign of carrier conducts, the coefficient depends on how the relaxation time changes with energy, and not on its length. The second set of values has scattering in proportion to the density of states, which in doped crystals missed measurements by more, nearly always falling short, and sometimes had the wrong sign.", "The highest power factor is sought among the dopings of 10¹⁷ to 10²¹ per cm³ that give the coefficient the carriers' own sign, and leave the Fermi level within 0.5 eV of the gap.", "Doping only moves the Fermi level in the static crystal's bands, which is crude at 10²¹ per cm³. Phonon drag and polarons are left out, and whether the crystal can be so doped or so heated isn't calculated.", "The remaining notes are on the crystal's structure and ground state.", "Without spin–orbit coupling, a narrow gap in r²SCAN+rVV10 of a compound of Sb, Te, Hg or Tl can be too wide as well as too narrow.", "With spin–orbit coupling a gap in r²SCAN+rVV10 is usually too narrow, so it needn't be nearer the real one than the gap without."], "caution": "Some of these results are doubtful; see the notes after them.", "structure": {"cell": {"a": 4.459, "c": 7.303}, "sites": [["Cd", "1a", 0, 0, 0], ["Cd", "1b", "1/3", "2/3", 0.4678], ["Te", "1a", 0, 0, 0.613], ["Se", "1b", "1/3", "2/3", 0.1059]], "relaxed_in": "r²SCAN+rVV10", "starting_structure": "a calculated one from the Materials Project"}, "values": {"net_doping_per_cm3": [1e+18, 1e+19, 1e+20, 1e+21], "seebeck_coefficient_microvolt_per_K": {"300 K": [393, 208, 80, 25], "600 K": [505, 311, 144, 50], "900 K": [498, 375, 195, 74]}, "seebeck_coefficient_with_scattering_by_density_of_states_microvolt_per_K": {"300 K": [320, 138, 27, 8], "600 K": [423, 232, 75, 17], "900 K": [26, 286, 120, 27]}, "seebeck_coefficient_by_axis_microvolt_per_K": {"a": {"300 K": [393, 207, 80, 23], "600 K": [505, 311, 143, 47], "900 K": [519, 374, 192, 71]}, "c": {"300 K": [403, 215, 70, 43], "600 K": [512, 319, 158, 79], "900 K": [197, 403, 236, 107]}}, "conductivity_over_relaxation_time_1e18_per_ohm_m_s": {"300 K": [0.08, 0.75, 5.4, 29], "600 K": [0.06, 0.58, 4.8, 29], "900 K": [0.052, 0.48, 4.3, 28]}, "conductivity_over_relaxation_time_by_axis_1e18_per_ohm_m_s": {"a": {"300 K": [0.11, 1.1, 7.8, 40], "600 K": [0.085, 0.83, 6.9, 39], "900 K": [0.073, 0.68, 6.1, 39]}, "c": {"300 K": [0.01, 0.099, 0.73, 8.3], "600 K": [0.008, 0.079, 0.66, 8.1], "900 K": [0.01, 0.071, 0.67, 8.0]}}, "undoped_seebeck_coefficient_microvolt_per_K": {"600 K": -389, "900 K": -286}, "undoped_seebeck_coefficient_with_scattering_by_density_of_states_microvolt_per_K": {"600 K": -663, "900 K": -453}, "undoped_seebeck_coefficient_by_axis_microvolt_per_K": {"a": {"600 K": -259, "900 K": -196}, "c": {"600 K": -707, "900 K": -499}}, "undoped_conductivity_over_relaxation_time_1e18_per_ohm_m_s": {"600 K": 0.0013, "900 K": 0.03}, "undoped_conductivity_over_relaxation_time_by_axis_1e18_per_ohm_m_s": {"a": {"600 K": 0.0014, "900 K": 0.032}, "c": {"600 K": 0.0011, "900 K": 0.027}}, "undoped_carriers_of_each_sign_per_cm3": {"600 K": 4700000000000000.0, "900 K": 1.2e+17}, "fermi_level_below_the_valence_band_top_eV": {"300 K": [-0.05, 0.01, 0.13, 0.43], "600 K": [-0.17, -0.05, 0.1, 0.42], "900 K": [-0.32, -0.14, 0.06, 0.41]}, "conductivity_mass_in_electron_masses": {"300 K": [0.35, 0.38, 0.52, 0.96], "600 K": [0.47, 0.48, 0.58, 0.97], "900 K": [0.58, 0.59, 0.66, 0.99]}, "seebeck_mass_in_electron_masses": {"300 K": [0.46, 0.48, 0.6, 0.83], "600 K": [0.55, 0.56, 0.62, 0.83], "900 K": [0.62, 0.62, 0.66, 0.85]}, "highest_power_factor_over_relaxation_time_1e10_W_per_m_K2_s": {"300 K": 3.7, "600 K": 10, "900 K": 18}, "doping_at_that_power_factor_per_cm3": {"300 K": 3e+19, "600 K": 1e+20, "900 K": 2e+20}, "seebeck_coefficient_at_that_power_factor_microvolt_per_K": {"300 K": 128, "600 K": 140, "900 K": 142}, "gap_of_these_bands_eV": 0.78}, "ground_state": {"method": "r²SCAN+rVV10", "program": "dft", "energy_above_hull_meV_per_atom": 21, "magnetic_order": "none"}, "notes_on_the_results": {"notes": ["The bands are r²SCAN's, corrected by a fit to HSE06's own levels at 42 k-points. Near the edges the fit misses a point that is left out of it by about 1 meV, on average.", "The bands have a gap of 0.78 eV, against a gap of 0.44 eV in r²SCAN with spin–orbit coupling.", "Within 0.3 eV of their top, the valence bands have maxima at Γ (one valley) and at Γ (one valley, 0.30 eV lower).", "The undoped crystal's own electrons and holes change the coefficient by 10 μV/K or more up to 10¹⁸ per cm³ at 900 K, and the second set's often at heavier doping and lower temperature too. Those values hang on the gap, and on giving electrons and holes the same relaxation time.", "The undoped values hang on the gap, and the coefficient above all on the assumption that electrons and holes have the same relaxation time. At 600 K they hold only for a perfect crystal, since a real one's defects can outnumber so few carriers. At 300 K the gap is too wide for the sums to give them.", "The remaining notes are on the crystal's structure and ground state.", "Another structure of this formula, one from the Materials Project in space group P-4m2, lies 6 meV per atom below the crystal."]}, "run_times": {"this_property": ["r²SCAN single point, 2 runs (4 atoms): 4 s (100 k-points) and 7 s (375 k-points) on 4 vCPUs (AMD EPYC).", "r²SCAN single point with band energies, 2 runs (4 atoms, 240 k-points): 5 s (bands at 3 k-points) and 13 s (bands at 139 k-points) on 4 vCPUs (AMD EPYC).", "r²SCAN+SOC single point with band energies, 5 runs (4 atoms, 196 k-points): from 17 s (bands at 15 k-points) to 31 s (bands at 44 k-points) on 4 vCPUs (AMD EPYC), summing to 2.0 min.", "Gaussian-process model of a hybrid's correction to the bands, 3 runs: 1 s each on 4 vCPUs (AMD EPYC), summing to 3 s.", "HSE06+SOC single point with band energies, 2 runs (4 atoms, 75 k-points, light settings): 90 s (bands at 12 k-points) and 3.8 min (bands at 18 k-points) on 16 vCPUs.", "BoltzTraP2, band interpolation and Boltzmann transport (4 atoms, 8 bands, 90 irreducible k-points): 16 s on 4 vCPUs (AMD EPYC).", "BoltzTraP2, band interpolation and search for valleys (4 atoms, 8 bands, 90 irreducible k-points): 12 s on 4 vCPUs (AMD EPYC).", "Together these used 97 vCPU-minutes."]}}